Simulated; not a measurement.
{"formula": "Ti5AuAl2", "space_group": "I4/mmm", "property": "Mössbauer parameters", "of": {"nucleus": "197Au"}, "method": {"name": "r²SCAN", "program": "dft", "known_error": "Those of linear gold(I) were 11 to 38% too small, and those of square-planar gold(III) up to 1.9 mm/s off, most of all where the measured one is near zero. These runs use the DFT code's usual PAW data, as the ground state did."}, "notes": ["The hyperfine field rests on the calculated magnetic order, leaves out its orbital and dipolar parts, which can be as large, and isn't given as a value. It has hardly been tested at this nucleus, and may be several times off.", "Spin–orbit coupling is left out, which can move the gradients at and beside Au. In our tests it moved some heavy elements' by next to nothing, and Bi's in Bi₂Se₃ by over half.", "The gradients are those of the magnetic state, whose order, uneven filling of the orbitals or slight distortion can give a site a gradient or an asymmetry that the structure's symmetry forbids.", "The line was fitted to shifts from −1.47 to +2.45 mm/s, so one outside that range may be further off.", "The remaining notes are on the crystal's structure and ground state.", "r²SCAN can give a metal moments that are too large, or that the real one lacks, and can choose the wrong order."], "caution": "The crystal's structure or ground state is in some doubt; see the notes after the results.", "values": {"sites": {"Au": {"isomer_shift_mm_per_s": null, "quadrupole_splitting_mm_per_s": 0.44, "Vzz_1e21_V_per_m2": 4.1, "asymmetry": 0, "Vzz_axis": "along c", "contact_hyperfine_field_T": null}}}, "structure": {"cell": {"a": 4.004, "c": 16.534}, "sites": [["Ti", "2a", 0, 0, 0], ["Ti", "8g", 0, 0.5, 0.128], ["Au", "2b", 0, 0, 0.5], ["Al", "4e", 0, 0, 0.2497]], "relaxed_in": "r²SCAN", "starting_structure": "a calculated one from the Alexandria database"}, "ground_state": {"method": "r²SCAN", "program": "dft", "energy_above_hull_meV_per_atom": 65, "magnetic_order": "antiferromagnetic", "kind_of_order_is_decided_in_this_method": false}, "notes_on_the_results": {"notes": ["The parameters are for atoms at rest. Velocities are for the γ ray of 77.3 keV. The splitting has the sign of eQVzz, for the ground level's tabulated quadrupole moment Q of +547 mb (Stone, IAEA, INDC(NDS)-0833, 2021).", "At Au the isomer shift comes out as +5.17 mm/s.", "At Au the calculation gives a contact hyperfine field of size 10.5 T.", "By Löwdin's projections in the DFT code, Au's d orbitals hold 9.48 electrons, and dxy + dx²−y² − (dxz + dyz)/2 − dz² is −0.01, with z along the axis of Vzz. These counts move charge from anions to cations, so they compare only between sites with like neighbours, and to about 0.03 electron. A positive imbalance makes Vzz more positive, but uneven p orbitals, which aren't counted, often outweigh it.", "The isomer shift is against a source in Pt, from the density at the nucleus by a straight line that is fitted to the measured shifts of 12 sites. It misses those by nearly a fifth of their range, so the shift isn't given as a value.", "The remaining notes are on the crystal's structure and ground state.", "The magnetic order is undecided, since the lowest states are too close to rank with confidence."]}, "run_times": {"this_property": ["r²SCAN single point with electric field gradients (16 atoms, 726 k-points, spin-polarised): 2.0 min on 4 vCPUs (Intel Xeon).", "r²SCAN single point with electric field gradients on a coarser k-mesh as a check (16 atoms, 324 k-points, spin-polarised): 3.1 min on 4 vCPUs (Intel Xeon).", "r²SCAN single point (16 atoms, 392 k-points, spin-polarised): 58 s on 16 vCPUs (AMD EPYC).", "Together these used 36 vCPU-minutes."]}}